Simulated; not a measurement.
{"material": "amorphous Sb₅₄Se₄₆", "family": "selector and phase-change alloys", "design": {"base": "Sb", "second": "Se", "second_percent": 46, "third": null, "third_percent": 0, "fourth": null, "fourth_percent": 0}, "nominal_atomic_percent": {"Sb": 54.0, "Se": 46.0}, "method": "One cell of this glass, which learned potentials quenched from the melt and DFT then relaxed. One cell's values scatter about the glass's. The melts were cooled under a load, which was chosen to bring six trial glasses near their measured densities. So fast a quench leaves more disorder than a real glass has, and the composition may really crystallise or unmix. VASP then calculated the cells in r²SCAN+rVV10 at one k-point, without spin. A cell counts as relaxed if no force is over 0.15 eV/Å. A learned potential proposes how the ions follow a strain or a field, and directions in which it slides are pinned. That can leave one cell's modulus a fifth too high. The moduli are Voigt's averages, an upper bound. Neighbours are counted within 0.4 Å of the sum of their covalent radii but not across four-membered rings, and their means are over the atoms. The mean bond length averages each kind of bond's median. The formation energy is from the elements' crystals and molecules, whose runs had their own cutoff and k-meshes, with no correction. The electrons' responses are plain r²SCAN's. The spectrum is of independent electrons on a finer mesh, with the empty bands raised by HSE06's shift. Tauc's line is fitted where α is 100,000 to 400,000 per cm. The index is at 1550 nm, from that spectrum alone. The index leaves out the defects' absorption, below the Tauc gap or under 0.25 eV in r²SCAN. A nearly gapless cell's index can be a fifth from the others'.", "check_against_measurements": {"summary": "Against measurements on chalcogenide films and glasses, this method's mean error, and its root-mean-square error in a change, were: density 3% low and 4% (32 cases, and 1 with no value); Young's modulus 14% low and 20% (32 cases); index 7% high and 11% (18 cases); dielectric constant κ 4% high and 24% (8 cases, and 2 with no value); Tauc gap 22% low and 29% (27 cases). Over amorphous materials of all sorts, they were 1% high and 2% for 50 bond lengths, and 1% high and 13% for 53 coordination numbers. Between like materials the Tauc gap did no better than predicting no change. There were too few cases to judge dielectric constant κ. No formation energy or thermal conductivity was compared.", "properties": {"density": {"bar": "met", "least_change_taken_as_resolved": "10%"}, "Young's modulus": {"bar": "missed, with an error in a change of 20%, against a bar of 13% and 44% for predicting no change", "least_change_taken_as_resolved": "22%"}, "refractive index": {"bar": "missed, with an error in a change of 11%, against a bar of 3.5% and 22% for predicting no change", "least_change_taken_as_resolved": "13%"}, "mean bond length": {"bar": "missed, with an error in a change of 2.7% among films, against a bar of 2% and 22% for predicting no change", "least_change_taken_as_resolved": "4%"}, "mean coordination number": {"bar": "missed, with an error in a change of 13% (15% among films), against a bar of 10% and 69% for predicting no change", "least_change_taken_as_resolved": "17%"}}, "failed": {"Tauc gap, between like materials": "an error in a change of 29%, against a bar of 9% and 24% for predicting no change"}}, "atoms_in_the_cell": {"Sb": 54, "Se": 46}, "density_g_per_cm3": 5.586, "youngs_modulus_gpa": 25.146, "mean_coordination": 2.84, "mean_bond_length_angstrom": 2.744, "formation_energy_ev_per_atom": -0.11, "bulk_modulus_gpa": 20.812, "shear_modulus_gpa": 9.682, "failures": [], "structure_from_the_learned_potential": {"cubic_cell_side_angstrom": 14.353, "positions_angstrom": {"Sb": [[14.05, 1.068, 5.199], [11.39, 2.544, 9.3], [9.554, 0.668, 8.037], [6.797, 11.54, 4.635], [11.918, 13.593, 7.113], [4.475, 2.502, 9.735], [13.519, 11.665, 3.511], [2.768, 2.331, 2.338], [2.938, 13.966, 11.698], [10.768, 5.784, 9.585], [7.385, 4.397, 7.043], [8.021, 4.208, 1.398], [0.803, 3.541, 4.03], [9.121, 8.201, 2.511], [12.264, 14.036, 11.636], [2.91, 12.326, 1.413], [6.427, 0.57, 0.984], [3.918, 5.918, 5.931], [4.701, 8.581, 2.864], [0.385, 11.88, 6.239], [12.286, 6.279, 13.083], [13.687, 9.7, 7.667], [0.877, 11.543, 13.751], [7.353, 13.372, 13.019], [6.675, 3.403, 11.579], [6.962, 11.135, 9.524], [4.349, 13.094, 4.604], [1.236, 13.015, 8.757], [12.756, 14.233, 1.106], [11.445, 11.243, 8.796], [8.263, 8.79, 8.221], [0.924, 3.016, 14.336], [0.076, 5.364, 7.278], [9.688, 6.176, 6.862], [2.194, 8.703, 9.343], [3.008, 10.779, 5.663], [9.878, 10.619, 12.475], [11.555, 8.527, 6.033], [5.754, 9.007, 5.61], [4.707, 13.726, 7.47], [10.276, 1.796, 13.788], [11.293, 4.67, 4.915], [13.401, 6.01, 1.441], [9.112, 2.402, 5.75], [0.687, 14.037, 2.86], [1.024, 4.248, 10.587], [8.509, 7.238, 12.987], [11.016, 12.917, 4.438], [14.246, 8.196, 12.064], [4.911, 2.143, 4.816], [1.143, 8.839, 0.282], [5.928, 6.523, 9.608], [3.854, 5.006, 2.021], [4.776, 10.912, 14.034]], "Se": [[13.207, 6.719, 9.114], [9.099, 12.313, 10.393], [5.874, 1.843, 7.499], [13.061, 3.439, 1.709], [4.717, 8.778, 9.92], [13.002, 11.652, 11.092], [10.581, 8.413, 14.249], [11.659, 1.082, 4.035], [2.474, 9.991, 3.064], [7.731, 7.442, 4.674], [8.993, 1.278, 1.617], [6.411, 10.436, 2.014], [9.502, 4.285, 13.571], [7.398, 0.917, 4.508], [9.424, 12.441, 14.321], [5.747, 5.857, 12.086], [2.69, 2.99, 12.097], [3.005, 11.328, 11.91], [1.511, 5.562, 0.359], [2.666, 3.585, 6.105], [3.349, 11.394, 8.485], [13.422, 3.927, 12.26], [3.626, 0.138, 14.166], [7.13, 6.737, 0.845], [3.711, 8.512, 14.101], [13.495, 0.969, 9.748], [13.355, 6.434, 5.112], [9.635, 10.353, 6.666], [1.983, 7.672, 6.919], [8.285, 3.992, 9.512], [5.25, 14.268, 10.603], [1.901, 6.664, 11.338], [10.377, 5.861, 2.602], [10.106, 8.351, 10.04], [2.209, 0.765, 7.7], [12.675, 3.225, 7.124], [14.196, 0.324, 13.302], [5.876, 2.982, 0.148], [3.929, 5.133, 8.816], [7.199, 12.551, 7.327], [5.858, 4.433, 4.009], [11.455, 9.298, 3.592], [2.527, 6.488, 3.724], [7.432, 9.576, 12.486], [12.717, 11.595, 0.88], [8.631, 1.018, 11.914]]}}, "structure_relaxed_by_dft": {"cubic_cell_side_angstrom": 14.477, "positions_angstrom": {"Sb": [[14.204, 1.127, 5.177], [11.463, 2.541, 9.469], [9.612, 0.687, 8.165], [6.824, 11.605, 4.602], [11.97, 13.736, 7.221], [4.546, 2.615, 9.879], [13.492, 11.83, 3.596], [2.854, 2.343, 2.424], [2.927, 14.142, 11.816], [10.922, 5.911, 9.527], [7.454, 4.389, 7.082], [8.156, 4.293, 1.398], [0.893, 3.617, 4.084], [9.311, 8.297, 2.442], [12.374, 14.022, 11.602], [2.961, 12.385, 1.418], [6.461, 0.679, 1.001], [3.944, 5.933, 5.923], [4.813, 8.691, 2.834], [0.438, 11.903, 6.25], [12.458, 6.283, 13.139], [13.729, 9.839, 7.741], [0.873, 11.59, 13.961], [7.269, 13.519, 13.154], [6.799, 3.58, 11.688], [7.008, 11.17, 9.726], [4.361, 13.158, 4.799], [1.223, 13.209, 8.79], [12.758, 14.288, 1.04], [11.494, 11.343, 8.86], [8.33, 8.908, 8.243], [1.015, 2.964, 0.085], [14.476, 5.353, 7.316], [9.689, 6.336, 6.813], [2.082, 8.503, 9.431], [3.088, 10.785, 5.814], [9.943, 10.83, 12.68], [11.631, 8.618, 6.068], [5.912, 9.011, 5.613], [4.731, 13.856, 7.632], [10.259, 1.725, 13.869], [11.343, 4.793, 4.901], [13.596, 5.995, 1.383], [9.263, 2.445, 5.845], [0.586, 14.156, 2.828], [1.076, 4.165, 10.739], [8.734, 7.289, 13.058], [11.023, 13.146, 4.538], [14.465, 8.21, 12.258], [5.017, 2.129, 4.956], [1.203, 8.885, 0.376], [5.951, 6.624, 9.64], [4.028, 4.957, 2.073], [4.716, 11.017, 14.01]], "Se": [[13.421, 6.775, 9.21], [9.065, 12.436, 10.644], [5.929, 1.986, 7.587], [13.224, 3.446, 1.703], [4.618, 8.864, 9.752], [13.324, 11.731, 10.949], [10.807, 8.447, 14.362], [11.756, 1.129, 4.042], [2.572, 10.048, 3.165], [7.942, 7.514, 4.661], [9.015, 1.303, 1.628], [6.439, 10.662, 2.052], [9.741, 4.298, 13.786], [7.509, 0.991, 4.586], [9.383, 12.648, 0.013], [5.899, 6.088, 12.154], [2.798, 3.0, 12.282], [2.869, 11.437, 12.044], [1.574, 5.514, 0.326], [2.684, 3.613, 6.168], [3.376, 11.64, 8.558], [13.598, 3.907, 12.403], [3.592, 0.106, 14.295], [7.324, 6.818, 0.798], [3.734, 8.597, 14.202], [13.588, 1.007, 9.797], [13.424, 6.512, 5.169], [9.708, 10.47, 6.681], [1.898, 7.564, 6.964], [8.379, 4.117, 9.534], [5.285, 14.4, 10.805], [1.971, 6.638, 11.494], [10.547, 5.929, 2.557], [10.104, 8.337, 10.14], [2.173, 0.731, 7.545], [12.547, 3.327, 7.192], [14.164, 0.28, 13.337], [5.971, 3.083, 0.086], [3.978, 5.128, 8.956], [7.113, 12.533, 7.529], [5.882, 4.488, 4.09], [11.676, 9.361, 3.634], [2.649, 6.524, 3.712], [7.608, 9.624, 12.689], [12.719, 11.662, 0.973], [8.512, 1.091, 12.037]]}}, "run_times": ["melt and quench on a learned NEP in LAMMPS, and an anneal on PET-MAD-S 1.6, 6 runs (100 atoms): 1,095 to 1,286 s each on 4 vCPUs (AMD EPYC).", "r²SCAN+rVV10 relaxation in VASP, 6 runs (100 atoms): 330 to 2,841 s each on 16 vCPUs (AMD EPYC, Intel Xeon).", "r²SCAN response to a field in VASP, with no result, 2 runs: 4,171 to 6,886 s each on 16 vCPUs (AMD EPYC, Intel Xeon).", "r²SCAN+rVV10 elastic constants in VASP, 6 runs (100 atoms): 810 to 1,522 s each on 16 vCPUs (AMD EPYC, Intel Xeon).", "HSE06 levels in VASP, 4 runs (100 atoms): 167 to 272 s each on 16 vCPUs (AMD EPYC, Intel Xeon).", "r²SCAN optical spectrum in VASP, 4 runs (100 atoms): 424 to 766 s each on 16 vCPUs (AMD EPYC, Intel Xeon).", "r²SCAN response to a field in VASP, 2 runs (100 atoms): 2,387 to 7,623 s each on 16 vCPUs (AMD EPYC, Intel Xeon).", "r²SCAN+rVV10 force constants in VASP, 2 runs (100 atoms): 392 to 606 s each on 16 vCPUs (AMD EPYC)."]}